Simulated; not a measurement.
{"formula": "ZnWO4", "space_group": "P2/c", "property": "lattice thermal conductivity", "of": {"temperature_K": 600}, "method": {"name": "the phonons' Boltzmann equation with three-phonon, four-phonon and isotope scattering, and wave-like tunnelling between branches, on forces from r²SCAN", "program": "The DFT code, phono3py 4.13 and FourPhonon 1.3, with our own scripts for the force constants", "known_error": "In our test of r²SCAN near 300 K on 7 crystals with such strongly damped phonons, it was typically a factor of 1.4 from the measured value, and mostly too low."}, "notes": ["The conductivity is a mean over directions, for the perfect lattice as it is at 0 K, whether or not that survives to this temperature.", "The force constants were fitted to the forces in 118 randomly displaced supercells, with Born charges found by perturbation theory with r²SCAN.", "The strongest bonds set the cubic forces' share, which says little of a loosely held atom.", "The carriers' medians are weighted by the heat that each mode carries, and that of the free path needn't be the product of the other two. These medians follow whichever modes still carry the heat, so more scattering can raise them.", "The carriers' speed along a direction is only its part that way, and the figures that name no direction are of the mean.", "Branches are counted from the lowest at each wavevector.", "The phonons' mesh has 729 wavevectors, and a listed mode's share of the heat is that of all its equivalent wavevectors together. The modes nearest Γ also stand for the longer waves that the mesh misses, so their shares, and those of the lowest frequencies, depend on the mesh.", "Tunnelling between branches is in the conductivity, and is left out of the shares of the heat and of the medians. Tunnelling isn't calculated again for any figure in grains, with one isotope or without four-phonon scattering.", "The grains' walls are taken to scatter every phonon.", "Wavevectors q are in the reciprocal axes of the conventional cell.", "The values leave out spin–orbit coupling.", "The remaining notes are on the crystal's structure and ground state.", "In a wide-gap oxide of Ti, V, Nb, Ta, Mo or W, the gap in r²SCAN is typically 0 to 15% below the measured edge of absorption, by our tests."], "caution": "Some of these results are doubtful; see the notes after them.", "structure": {"cell": {"a": 4.675, "b": 5.725, "c": 4.912, "beta": 90.57}, "sites": [["Zn", "2e", 0, 0.1797, 0.25], ["W", "2f", 0.5, 0.683, 0.25], ["O", "4g", 0.2438, 0.124, 0.5969], ["O", "4g", 0.2832, 0.394, 0.0635]], "relaxed_in": "r²SCAN", "starting_structure": "a measured one from the Crystallography Open Database"}, "values": {"conductivity_W_per_m_K": 2.5, "conductivity_by_axis_W_per_m_K": {"a": 2.5, "b": 1.6, "c": 3.4}, "principal_conductivities_W_per_m_K": [1.6, 2.5, 3.5], "isotopically_pure_conductivity_W_per_m_K": 2.5, "conductivity_in_100_nm_grains_W_per_m_K": 2.3, "lattice_thermal_diffusivity_mm2_per_s": 0.72, "isochoric_heat_capacity_MJ_per_m3_K": 3.46, "heat_carriers": {"median_free_path_nm": 4.1, "median_speed_km_per_s": 2.6, "median_lifetime_ps": 1.8, "percent_of_heat_capacity_that_carries_half_the_heat": 2.1}, "heat_carriers_along_the_best_direction": {"median_speed_km_per_s": 2.2, "median_lifetime_ps": 1.8, "percent_of_heat_capacity_that_carries_half_the_heat": 1.4}, "heat_carriers_along_the_worst_direction": {"median_speed_km_per_s": 1.7, "median_lifetime_ps": 2.3, "percent_of_heat_capacity_that_carries_half_the_heat": 0.56}, "frequency_below_which_heat_is_carried_cm-1": {"50%": 80, "90%": 663}, "percent_of_heat_by_frequency_cm-1": {"0 to 100": 60, "100 to 200": 13, "200 to 300": 6, "300 to 400": 6, "400 to 500": 2, "500 to 600": 2, "600 to 700": 3, "700 to 800": 4, "over 800": 5}, "percent_of_heat_by_branch": {"1": 17, "2": 22, "3": 21, "4": 4, "5": 1, "6": 2, "7 to 36": 33}, "modes_that_carry_the_most_heat": [{"branch": 3, "at": "q = (0, 0, 1/9)", "equivalent_wavevectors": 2, "frequency_cm-1": 46, "speed_km_per_s": 5.9, "lifetime_ps": 12, "percent_of_heat": 3.5}, {"branch": 3, "at": "q = (1/9, 0, 0)", "equivalent_wavevectors": 2, "frequency_cm-1": 44, "speed_km_per_s": 5.4, "lifetime_ps": 12, "percent_of_heat": 3.2}, {"branch": 3, "at": "q = (0, 1/9, 1/9)", "equivalent_wavevectors": 4, "frequency_cm-1": 56, "speed_km_per_s": 5.3, "lifetime_ps": 4.8, "percent_of_heat": 1.9}, {"branch": 3, "at": "q = (0, 1/9, 0)", "equivalent_wavevectors": 2, "frequency_cm-1": 34, "speed_km_per_s": 5.1, "lifetime_ps": 10, "percent_of_heat": 1.8}, {"branch": 2, "at": "q = (0, 1/9, 1/9)", "equivalent_wavevectors": 4, "frequency_cm-1": 29, "speed_km_per_s": 2.8, "lifetime_ps": 13, "percent_of_heat": 1.4}, {"branch": 2, "at": "q = (0, 0, 1/9)", "equivalent_wavevectors": 2, "frequency_cm-1": 23, "speed_km_per_s": 3.1, "lifetime_ps": 14, "percent_of_heat": 1.2}, {"branch": 1, "at": "q = (0, 0, 1/9)", "equivalent_wavevectors": 2, "frequency_cm-1": 22, "speed_km_per_s": 3.0, "lifetime_ps": 14, "percent_of_heat": 1.1}, {"branch": 3, "at": "q = (1/9, 1/9, 0)", "equivalent_wavevectors": 4, "frequency_cm-1": 50, "speed_km_per_s": 4.7, "lifetime_ps": 3.3, "percent_of_heat": 1.1}], "heat_capacity_weighted_anharmonic_linewidth_percent_of_frequency": 5.5, "cubic_forces_at_classical_thermal_displacements_percent_of_harmonic": 20, "four_phonon_percent_of_heat_carrying_phonons_scattering": 15, "tunnelling_percent_of_conductivity": 23}, "measured": ["The measured thermal conductivity of the lattice is 4.76 W/(m K), along a, at 300 K, by steady-state heat flow, on a single crystal (Popov et al., 2016). In this crystal's measurements the axes have been renamed where needed, so that a, b and c should be those of about 4.70, 5.73 and 4.94 Å. The papers and the calculated cell may name them otherwise.", "The measured thermal conductivity of the lattice is 3.17 W/(m K), along b, at 300 K, by steady-state heat flow, on a single crystal (Popov et al., 2016). In this crystal's measurements the axes have been renamed where needed, so that a, b and c should be those of about 4.70, 5.73 and 4.94 Å. The papers and the calculated cell may name them otherwise.", "The measured thermal conductivity of the lattice is 4.54 W/(m K), along c, at 300 K, by steady-state heat flow, on a single crystal (Popov et al., 2016). In this crystal's measurements the axes have been renamed where needed, so that a, b and c should be those of about 4.70, 5.73 and 4.94 Å. The papers and the calculated cell may name them otherwise.", "Defects scatter too, so a real sample's value tends to lie below a perfect crystal's."], "ground_state": {"method": "r²SCAN", "program": "dft", "energy_above_hull_meV_per_atom": 0, "magnetic_order": "none"}, "notes_on_the_results": {"notes": ["The direction of the lowest principal value lies along b.", "The conductivity would be 14% higher without four-phonon scattering, and unchanged in the relaxation-time approximation.", "Our own correction for the longest sound waves, which phono3py's mesh samples poorly, gives 8% of the conductivity.", "At 600 K its phonons are strongly damped. Heat then also shifts their frequencies, which is left out, and can change the value by a third or more.", "A separate calculation of its harmonic spectrum, by frozen waves, found no imaginary mode at its own wavevectors.", "The remaining notes are on the crystal's structure and ground state.", "Learned potentials relaxed some other structures of this formula and put them higher, and DFT didn't calculate them, so one may still be lower."]}, "run_times": {"this_property": ["Drawing of randomly displaced supercells: 2 s on 4 vCPUs (Intel Xeon).", "r²SCAN single point, 38 runs: from 9 s (60 atoms, 2×2×2 k-mesh) to 30 s (60 atoms, 12 k-points) on 16 vCPUs, summing to 13 min.", "r²SCAN single point, 84 runs: from 14 s (48 atoms, 4 k-points) to 64 s (60 atoms, 6 k-points) on 4 vCPUs, summing to 48 min.", "r²SCAN DFPT permittivity and Born charges with their ground state (12 atoms, 72 k-points, 288-point k-mesh for the field's response in a reduced basis): 2.5 min on 16 vCPUs (Intel Xeon).", "phono3py and FourPhonon, phonon Boltzmann transport with three-phonon scattering and randomly sampled four-phonon processes, after a fit of force constants to given forces (12 atoms, 729 three-phonon q-points): 8.0 min on 16 vCPUs (AMD EPYC).", "Together these used 9.4 vCPU-hours."]}}